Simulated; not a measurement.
{"formula": "Ti2Ni2GaSb", "space_group": "I-42d", "property": "point defect", "of": {"defect": "Ni vacancy"}, "method": {"name": "r²SCAN supercell at one k-point, searched from several starting structures in PBEsol, corrected for its size, and set against HSE06's band edges", "program": "VASP 6.6.1, with our DFT code for the band edges and the permittivity, and pydefect 0.10.1 for the correction"}, "notes": ["Charges from +4 to −2 were calculated, in a supercell of 60 atoms whose images lie 10.8 Å apart. There, at one mean-value k-point, away from Γ, VASP relaxed 15 defect structures with PBEsol, and then, with r²SCAN, the best at each charge that the defect held. A relaxation stops, often at its first step in the second functional, once it is predicted to gain under 4 meV more in the first or 8 meV in the second, and that gain is counted. One that runs out of steps may have up to 50 meV left. The size correction (after Kumagai and Oba) uses a static permittivity of 28 to 29 by axis.", "The remaining notes are on the crystal's structure and ground state.", "In an intermetallic compound, boride, carbide or silicide of a transition metal, the gap in r²SCAN can be too wide as well as too narrow."], "caution": "Some of these results are doubtful; see the notes after them.", "values": {"host_band_gap_eV": 0.71, "stable_charges": [2, 1, 0], "transition_levels": [{"charges": "+2/+1", "above_valence_band_eV": 0.07, "below_conduction_band_eV": 0.65}, {"charges": "+1/0", "above_valence_band_eV": 0.21, "below_conduction_band_eV": 0.5}], "formation_energy_with_fermi_level_at_valence_band_top_eV": {"+3": 1.17, "+2": 1.07, "+1": 1.14, "0": 1.35}, "formation_energy_with_fermi_level_in_mid_gap_eV": 1.35, "growth_for_these_energies": {"favours_the_defect": "most", "chemical_potentials_from_elements_at_0_K_eV": {"Ni": -0.78}, "in_equilibrium_with": ["solid TiGa₂ from the Materials Project", "solid Ti₅GaSb₃ from OQMD"]}, "opposite_growth": {"chemical_potentials_from_elements_at_0_K_eV": {"Ni": -0.29}, "in_equilibrium_with": ["solid Ni₂TiGa from the Materials Project", "solid Ti₃Ni₄Sb₄ from OQMD", "solid TiNi₃ from the Materials Project"], "adds_to_formation_energy_eV": 0.48}, "unpaired_electrons": {"+2": null, "+1": 1, "0": 0}, "capture_of_a_carrier": {"charge_before": 1, "captures": "electron", "zero_phonon_line_eV": 0.5, "relaxation_energy_eV": 0.12, "mean_phonon_energy_meV": 25, "huang_rhys_factor": 4.7, "classical_barrier_to_nonradiative_capture_eV": 0.32, "emission_peak_if_radiative_eV": 0.39, "emission_width_at_300_K_eV": 0.19}}, "structure": {"cell": {"a": 5.783, "c": 11.537}, "sites": [["Ti", "8c", 0, 0, 0.2422], ["Ni", "8d", 0.2453, 0.25, 0.125], ["Ga", "4a", 0, 0, 0], ["Sb", "4b", 0, 0, 0.5]], "relaxed_in": "r²SCAN", "starting_structure": "a calculated one from the Open Quantum Materials Database"}, "ground_state": {"method": "r²SCAN", "program": "our DFT code", "energy_above_hull_meV_per_atom": 0, "magnetic_order": "none"}, "notes_on_the_results": {"notes": ["Aligned by the mean electrostatic potential, HSE06's valence-band top lies 0.16 eV below r²SCAN's, and its conduction-band bottom 0.06 eV below r²SCAN's, whose gap is 0.61 eV with the supercell's settings. These values leave out spin–orbit coupling, which hardly changes the ground state's gap. Unless it is said below, a deep level stays put while those edges move, so its depth changes by that edge's shift.", "At a charge of 0, its 4 nearest Ti (at first 2.44 to 2.57 Å away) move about 0.1 Å inwards, its 2 nearest Ga (at first 2.49 Å away) move by under 0.05 Å on average, and its 2 nearest Sb (at first 2.52 Å away) move about 0.05 Å inwards. At a charge of +1, with one unpaired electron and 56% of the atoms' spin on four Ti, its 4 nearest Ti (at first 2.44 to 2.57 Å away) move about 0.05 Å inwards, its 2 nearest Ga (at first 2.49 Å away) move about 0.05 Å outwards, and its 2 nearest Sb (at first 2.52 Å away) move about 0.05 Å inwards. At a charge of +2, with two unpaired electrons and 66% of the atoms' spin on four Ti, its 4 nearest Ti (at first 2.44 to 2.57 Å away) move by under 0.05 Å on average, its 2 nearest Ga (at first 2.49 Å away) move about 0.1 Å outwards, and its 2 nearest Sb (at first 2.52 Å away) move about 0.05 Å inwards.", "At a charge of +1 the defect can capture an electron from the conduction-band bottom, which frees 0.50 eV. The atoms then move, by 1.2 amu^½ Å in mass-weighted distance, and give 0.12 eV to phonons, so the emission peaks at 0.39 eV. By the forces that set off that motion, the phonons' mean energy is 25 meV, and so the Huang–Rhys factor is 4.7. That makes the band 0.13 eV wide at half its height in the cold, and 0.19 eV at 300 K. The two states' parabolas cross 0.32 eV up, which is the classical barrier to capture without light. Any error in HSE06's gap passes into these energies. Stiff modes rule the phonons' mean energy, so the Huang–Rhys factor is a lower bound. In our tests in GaN, this method's emission peaks were 0.15 to 0.9 eV too low.", "The spin isn't settled, since with no unpaired electrons the charge of +2 lies only about 0.04 eV higher than with two. This method has missed carriers that trap themselves on low-spin Co in its oxides, so it may miss one on Ni here, and a level near a band edge may in truth be deeper. That near the valence-band top, and at so high a charge, (+2/+1) may not lie in the gap at all, given the error of the correction for the cell's size.", "These numbers aren't settled, and are only for information. With the Fermi level at the valence-band top, the formation energy came out at 1.43 eV at a charge of +4.", "At a charge of +3, where it isn't stable, the last carriers may be the band's own, which only so small a cell holds near the defect. The level (+2/+1) lies inside r²SCAN's own valence band, and would leave the gap if it moved with that edge to HSE06's. The charge +1 is stable by only 0.07 eV, which is within this method's error, so it may not be stable at all. Each charge's spin was chosen at a k-point that splits degenerate levels, and in PBEsol unless another came close there, so a higher one may be the true one."], "on_the_method": {"known_error": "This sort of defect wasn't checked systematically, but donors' levels deeper than 0.1 eV were 0.4 eV from measured ones on average, and anion vacancies' 0.6 eV; formation energies were 0.5 eV off for Schottky and Frenkel pairs, nearly all in halides, and a like calculation of neutral oxygen vacancies was 0.8 eV off."}}, "run_times": {"this_property": ["Our DFT code, r²SCAN single point (12 atoms, 75 k-points): 10 s on 4 vCPUs (AMD EPYC).", "Our DFT code, HSE06 single point with band energies (12 atoms, 75 k-points, bands at 2 k-points): 1.9 min on 16 vCPUs (AMD EPYC).", "Our DFT code, r²SCAN single point with band energies (12 atoms, 5×5×5 k-mesh, bands at 4 k-points): 13 s on 4 vCPUs (AMD EPYC).", "Our DFT code, r²SCAN DFPT Γ-point phonons, permittivity and Born charges with their ground state (12 atoms, 200 k-points, further k-points of its own for the field's response): 89 s on 16 vCPUs (AMD EPYC).", "pydefect, finite-size charge corrections, 19 runs: 2 to 4 s each on 4 vCPUs, summing to 48 s.", "Its runs, timed or not, include those on the perfect crystal, and any on an element, but not those behind its hull of competing phases."]}}